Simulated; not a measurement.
{"formula": "Co2NiGe", "space_group": "P4/mmm", "property": "band gap", "method": {"name": "HSE06, without phonons or spin–orbit coupling", "program": "dft", "known_error": "In our tests HSE06 closed several narrow gaps, of up to 0.3 eV, and an optical one of 0.75 eV. A zero can also be false where the real crystal has a lower symmetry."}, "notes": ["The remaining notes are on the crystal's structure and ground state.", "r²SCAN puts the magnetic metals Cr, Fe and Co too low in energy beside many of their compounds, so one that has been made can seem unstable, most of all where that element is among its competing phases.", "r²SCAN can give a metal moments that are too large, or that the real one lacks, and can choose the wrong order."], "structure": {"cell": {"a": 3.483, "c": 3.757}, "sites": [["Co", "2e", 0, 0.5, 0.5], ["Ni", "1a", 0, 0, 0], ["Ge", "1c", 0.5, 0.5, 0]], "relaxed_in": "r²SCAN", "starting_structure": "a calculated one from the Alexandria database"}, "values": {"band_gap_eV": 0.0}, "ground_state": {"method": "r²SCAN", "program": "dft", "energy_above_hull_meV_per_atom": 57, "band_gap_eV": 0.0, "magnetic_order": "antiferromagnetic"}, "run_times": {"this_property": ["HSE06 single point with band energies (8 atoms, 216 k-points, bands at 9 k-points, spin-polarised): 62 s on 16 vCPUs (Intel Xeon).", "HSE06 single point (8 atoms, 216 k-points, spin-polarised): 43 s on 16 vCPUs (Intel Xeon).", "Together these used 28 vCPU-minutes."]}}